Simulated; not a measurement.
{"formula": "Sr2MgUS5", "space_group": "Cmc2_1", "property": "effective masses", "method": {"name": "r²SCAN without spin–orbit coupling or phonons, as the bare bands' conductivity masses, averaged over each edge's carriers at 300 K", "program": "The DFT code and BoltzTraP2 26.3.1"}, "notes": ["A carrier's mass is the harmonic mean over directions.", "The distance to the next band is the least at one k-point, among the states within 0.1 eV of the edge.", "A density-of-states mass is that of one band with both spins which would hold as many carriers.", "The moments are held in their order, which a real crystal may have lost at 300 K. Another order, even of nearly the same energy, can halve or double a heavy mass.", "Values are capped at 50 mₑ. A heavier mass is only rough, and the interpolation's noise can make it far too light.", "In reality an actinide's 5f bands are much changed by spin–orbit coupling and by correlation, which are left out, so the figures for any edge that is made of them are only a rough guide.", "Coordinates of k are in the reciprocal axes of the conventional cell.", "The remaining notes are on the crystal's structure and ground state.", "A partly filled 5f shell has several states in r²SCAN, and a calculation can end in one that is up to 0.1 eV per atom above the lowest, with another gap and another ranking of the magnetic orders.", "The ground state's moments on uranium are the spins alone, without the orbital moments that spin–orbit coupling brings. The real moments on uranium, and their order, may be quite different, or they may vanish.", "r²SCAN puts the filled 5f levels of uranium too high and the empty ones too low, so the real gap may be much wider than r²SCAN's.", "r²SCAN can choose the wrong magnetic order, or give one to a crystal that really has none."], "caution": "Some of these results are doubtful; see the notes after them.", "values": {"electron_mass_mₑ": 8.3, "electron_masses_by_direction_mₑ": {"along a": 3.2, "along c": 27, "along b": "over 50"}, "electron_density_of_states_mass_mₑ": 6.9, "effective_density_of_conduction_states_at_300_K_per_cm3": 4.5e+20, "conduction_bottom_at": "zone-boundary point k = (0.5, 0.5, 0)", "distance_to_the_next_conduction_band_of_its_spin_eV": 0.0, "distance_to_the_conduction_bottom_of_the_other_spin_eV": 0.68, "hole_mass_mₑ": 1.7, "hole_masses_by_direction_mₑ": {"along a": 0.65, "along c": 4.0, "along b": 45}, "hole_density_of_states_mass_mₑ": 1.8, "effective_density_of_valence_states_at_300_K_per_cm3": 6.2e+19, "valence_top_at": "Γ", "distance_to_the_next_valence_band_of_its_spin_eV": 0.0, "distance_to_the_valence_top_of_the_other_spin_eV": 1.54}, "structure": {"cell": {"a": 4.113, "b": 16.982, "c": 12.635}, "sites": [["Sr", "4a", 0, 0.1034, 0], ["Sr", "4a", 0, 0.1278, 0.3855], ["Mg", "4a", 0, 0.4761, 0.2277], ["U", "4a", 0, 0.2129, 0.6747], ["S", "4a", 0, 0.0574, 0.6357], ["S", "4a", 0, 0.2815, 0.0308], ["S", "4a", 0, 0.3062, 0.3136], ["S", "4a", 0, 0.3703, 0.6866], ["S", "4a", 0, 0.4965, 0.9124]], "relaxed_in": "r²SCAN", "starting_structure": "a calculated one from the Alexandria database"}, "ground_state": {"method": "r²SCAN", "program": "dft", "energy_above_hull_meV_per_atom": 40, "magnetic_order": "ferromagnetic"}, "notes_on_the_results": {"notes": ["Electrons, whose edge lies at the zone-boundary point k = (0.5, 0.5, 0): 3.20 mₑ along a, 27.1 along c and 70 along b, with a harmonic mean of 8.26. Their density-of-states mass, that of one band with both spins which would hold as many carriers as all their valleys do, is 6.87 mₑ. At the edge's own wavevector, the next band of its spin lies 0.04 eV higher. Among the states within 0.1 eV of the edge, that vertical distance falls to zero. The other spin's edge lies about 0.68 eV higher.", "HSE06 puts the conduction bottom at zone-boundary point k = (0, 1, 0), so the electrons' masses may differ from these.", "HSE06 puts the valence top at zone-boundary point k = (0, 1, 0), so the holes' masses may differ from these.", "The gap of these bands, 0.43 eV, is well under HSE06's, 2.34, so their edges may be other states than the real ones, or have other shapes.", "The remaining notes are on the crystal's structure and ground state.", "The gap depends on the magnetic order: on the k-points of the final runs in r²SCAN, an order with opposed spins at +9.0 meV per U has a gap about 0.6 eV wider than the given order's."], "on_the_method": {"known_error": "We have no test on magnets or on bands as narrow as its electrons', whose masses depend strongly on the functional, and whose real carriers often hop as small polarons."}}, "run_times": {"this_property": ["r²SCAN single point with band energies, 6 runs (18 atoms, 144 k-points, spin-polarised): from 45 s (bands at 1 k-point) to 2.0 min (bands at 320 k-points) on 16 vCPUs, summing to 9.1 min.", "BoltzTraP2, band interpolation and Boltzmann transport (18 atoms, 8 bands, 284 irreducible k-points): 4 s on 4 vCPUs (AMD EPYC).", "Together these used 2.4 vCPU-hours."]}}